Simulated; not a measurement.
{"formula": "CuHgPaTe3", "space_group": "P2_1/m", "property": "orbital make-up of the electronic states", "method": {"name": "r²SCAN+rVV10, with Löwdin's projections of the states", "program": "our DFT code", "known_error": "In our tests on 61 crystals, our DFT code and VASP agreed within 0.05 eV on a centre and 1 point on a share nine times in ten, but another choice of orbitals often changes a share by 10 to 60% of itself, and typically moves a centre by 0.1 eV, or by 0.3 for an early metal's d and 0.7 for a metal's p."}, "notes": ["Our DFT code projects the states on free atoms' orbitals, made orthogonal by Löwdin's method, and our own script averages over energy, so counts and shares are approximate.", "A shell's centre is the mean energy of the middle 80% of its filled states, over all its element's atoms, and its marks are the means around their 10% and 90% points. Its count includes its share of the bonds, so a formally empty shell has one too.", "Energies are from the valence-band top, and states are counted down to −12 eV, or −17 for Hg 5d, Pa 6d, Te 5s and Te 5p. A shell may have gaps between its marks, so its centre is a mean and needn't be a level. Weight in a distant band can pull a mark far out, and the centre too.", "In reality the 5f states of Pa are much changed by spin–orbit coupling and by correlation, which are left out, so their figures are only a rough guide.", "The shares of the highest filled and the lowest empty state are means over any states that are degenerate with them. Those within 0.3 eV can differ, since a flatter band nearby can outweigh that state.", "The rest of the states lies in shells that aren't named, such as most elements' outer s, or in no orbital, as between the atoms. Most metals' empty p shells aren't projected on, so their neighbours' counts and shares take in part of that weight.", "The d shell of Pa is wide enough to take in part of the neighbours' states, so its weight in the filled states can be too high.", "These states are calculated without spin–orbit coupling, which would split Hg 5d and Te 5p, and could mix or swap the make-up of the band edges.", "The remaining notes are on the crystal's structure and ground state.", "Few compounds of Pa have been made, so a missing competing phase is likelier than usual.", "The ground state's two gaps alone don't show whether spin–orbit coupling has inverted the bands.", "r²SCAN+rVV10 puts Cu's and Ag's filled d levels too high, so such a compound's gap is typically 0.6 to 1.1 eV too narrow, and can close.", "With spin–orbit coupling a gap in r²SCAN+rVV10 is usually too narrow, unless the bands are inverted, so it needn't be nearer the real one than the gap without."], "values": {"filled_shells": {"Cu 3d": {"electrons_per_atom": 9.8, "centre_eV": -2.54, "lower_mark_eV": -3.5, "upper_mark_eV": -1.3}, "Hg 5d": {"electrons_per_atom": 10.0, "centre_eV": -5.51, "lower_mark_eV": -5.6, "upper_mark_eV": -5.4}, "Pa 6d": {"electrons_per_atom": 3.0, "centre_eV": null, "lower_mark_eV": null, "upper_mark_eV": -1.1}, "Pa 5f": {"electrons_per_atom": 1.6, "centre_eV": -1.35, "lower_mark_eV": -3.2, "upper_mark_eV": -0.4}, "Te 5s": {"electrons_per_atom": 1.7, "centre_eV": -10.96, "lower_mark_eV": -11.5, "upper_mark_eV": -7.9}, "Te 5p": {"electrons_per_atom": 4.3, "centre_eV": -2.59, "lower_mark_eV": -4.4, "upper_mark_eV": -0.9}}, "shares_within_0.3_eV_of_the_valence_band_top_percent": {"Te 5p": 35, "Pa 5f": 22, "Cu 3d": 16, "Pa 6d": 7, "Te 5s": 1, "the rest": 19}, "shares_within_0.3_eV_of_the_conduction_band_bottom_percent": {"Pa 5f": 89, "Pa 6d": 6, "Te 5p": 2, "Cu 3d": 1, "the rest": 2}, "shares_of_the_highest_filled_state_percent": {"Te 5p": 47, "Cu 3d": 26, "Pa 5f": 16, "Pa 6d": 9, "the rest": 1}, "shares_of_the_lowest_empty_state_percent": {"Pa 5f": 81, "Pa 6d": 11, "Te 5p": 3, "Cu 3d": 1, "the rest": 4}}, "structure": {"cell": {"a": 9.818, "b": 4.206, "c": 10.073, "beta": 111.5}, "sites": [["Cu", "2e", 0.0901, 0.25, 0.109], ["Hg", "2e", 0.2178, 0.25, 0.7534], ["Pa", "2e", 0.69, 0.25, 0.665], ["Te", "2e", 0.1116, 0.25, 0.375], ["Te", "2e", 0.5382, 0.25, 0.3369], ["Te", "2e", 0.8026, 0.25, 0.9757]], "relaxed_in": "r²SCAN+rVV10", "starting_structure": "a calculated one from the Alexandria database"}, "ground_state": {"method": "r²SCAN+rVV10", "program": "our DFT code", "energy_above_hull_meV_per_atom": 76, "magnetic_order": "none"}, "notes_on_the_results": {"notes": ["Part of Pa 6d lies far down, among the s bands, which pull its lower mark down to −10.6 eV, and can pull its centre too, which comes out at −3.58 eV, so neither is given as a value."]}, "run_times": {"this_property": ["Our DFT code, r²SCAN+rVV10 single point with density of states (12 atoms, 84 k-points, 468-point k-mesh for the density of states): 63 s on 16 vCPUs (Intel Xeon)."]}}